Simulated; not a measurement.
{"formula": "Co8O2(TeO6)(AsO4)2", "space_group": "P2_1/c", "property": "effective masses", "method": {"name": "r²SCAN+U without spin–orbit coupling or phonons, as the bare bands' conductivity masses, averaged over each edge's carriers at 300 K", "program": "The DFT code and BoltzTraP2 26.3.1"}, "notes": ["A carrier's mass is the harmonic mean over directions.", "The distance to the next band is the least at one k-point, among the states within 0.1 eV of the edge.", "The moments are held in their order, which a real crystal may have lost at 300 K. Another order, even of nearly the same energy, can halve or double a heavy mass.", "Values are capped at 50 mₑ. A heavier mass is only rough, and the interpolation's noise can make it far too light.", "These masses can depend strongly on the U, and with the same U two codes differed by a quarter in one of our tests. Real carriers in such a crystal may hop as small polarons, which are left out.", "Coordinates of k are in the reciprocal axes of the conventional cell.", "The remaining notes are on the crystal's structure and ground state.", "The crystal's structure is within 0.1 Å of space group Cmce.", "In our tests on oxides, the gap in r²SCAN with a U missed measured ones by 0.5 eV on average, and was about as often too wide as too narrow.", "r²SCAN+U can choose the wrong magnetic order, or give one to a crystal that really has none.", "With a U, an order of the d orbitals can distort a crystal far more than it really does."], "caution": "Some of these results are doubtful; see the notes after them.", "values": {"electron_mass_mₑ": 0.57, "electron_masses_by_direction_mₑ": {"at 3° from c": 0.49, "along b": 0.55, "at 3° from the normal to the bc plane": 0.7}, "electron_density_of_states_mass_mₑ": 0.54, "effective_density_of_conduction_states_at_300_K_per_cm3": 1e+19, "conduction_bottom_at": "Γ", "distance_to_the_next_conduction_band_of_its_spin_eV": 0.55, "hole_mass_mₑ": 12, "hole_masses_by_direction_mₑ": {"along c": 4.7, "along b": 38, "normal to the bc plane": "over 50"}, "hole_density_of_states_mass_mₑ": 8.6, "effective_density_of_valence_states_at_300_K_per_cm3": 6.3e+20, "valence_top_at": "zone-boundary point k = (0.5, 0, 0)", "distance_to_the_next_valence_band_of_its_spin_eV": 0.03}, "structure": {"cell": {"a": 12.238, "b": 8.494, "c": 6.033, "beta": 104.05}, "sites": [["Co", "4e", 0.1153, 0.1268, 0.555], ["Co", "4e", 0.1494, 0.7458, 0.3229], ["Co", "4e", 0.2721, 0.0272, 0.1353], ["Co", "4e", 0.3877, 0.7497, 0.9419], ["As", "4e", 0.3797, 0.1086, 0.6882], ["Te", "2a", 0, 0, 0], ["O", "4e", 0.0172, 0.7274, 0.5099], ["O", "4e", 0.1165, 0.0041, 0.8333], ["O", "4e", 0.1186, 0.0063, 0.2777], ["O", "4e", 0.2619, 0.7181, 0.6285], ["O", "4e", 0.2632, 0.23, 0.6297], ["O", "4e", 0.3717, 0.5054, 0.4127], ["O", "4e", 0.3729, 0.505, 0.9561], ["O", "4e", 0.4929, 0.2273, 0.7467]], "relaxed_in": "r²SCAN+U (U = 2.3 eV on Co)", "starting_structure": "a measured one from the Crystallography Open Database"}, "ground_state": {"method": "r²SCAN+U", "program": "dft", "energy_above_hull_meV_per_atom": 0, "magnetic_order": "antiferromagnetic"}, "notes_on_the_results": {"notes": ["The valence band comes within 0.02 eV of its top at Γ too.", "Holes, whose edge lies at the zone-boundary point k = (0.5, 0, 0): 4.65 mₑ along c, 38.2 along b and 260 normal to the bc plane, with a harmonic mean of 12.2. Their band comes within 0.02 eV of that edge at Γ, where the gap counts as direct. Their density-of-states mass, with all bands and valleys, is 8.57 mₑ. At the edge's own wavevector, the next band of its spin lies 0.11 eV lower. Among the states within 0.1 eV of the edge, that vertical distance falls to about 0.03 eV.", "The remaining notes are on the crystal's structure and ground state.", "The crystal's relaxation began in space group Cmce with 54 atoms in the primitive cell, and didn't keep that symmetry."], "on_the_method": {"known_error": "We have no test on magnets or on bands as narrow as its holes', whose masses depend strongly on the functional and the U, and whose real carriers often hop as small polarons."}}, "run_times": {"this_property": ["r²SCAN+U single point with band energies, 7 runs (54 atoms, 72 k-points, spin-polarised): from 2.9 min (bands at 33 k-points) to 18 min (bands at 127 k-points) on 16 vCPUs, summing to 60 min.", "BoltzTraP2, band interpolation and Boltzmann transport (54 atoms, 14 bands, 297 irreducible k-points): 5 s on 4 vCPUs (Intel Xeon).", "Together these used 16 vCPU-hours."]}}